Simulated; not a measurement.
{"formula": "ScVPd6", "space_group": "P4/mmm", "property": "plasma frequency and Fermi velocity", "method": {"name": "r²SCAN", "program": "The DFT code and BoltzTraP2 26.3.1", "known_error": "In our tests on 28 metals, its plasma frequencies missed the measured ones by 13% in the median and were mostly too high, most of all in the magnets Fe and FeSn, at 1.7 and 2.6 times the measured."}, "notes": ["BoltzTraP2 interpolated the bands from 556 irreducible k-points. The sums over the Fermi surface are at 300 K, without spin–orbit coupling. The plasma frequency is Drude's, unscreened. All electrons are taken to have one mean free path λ, which isn't calculated. Correlations that make electrons heavier are left out.", "These are the figures of the magnetic order that is given, and can change much with that order.", "The remaining notes are on the crystal's structure and ground state.", "r²SCAN can give a metal moments that are too large, or that the real one lacks, and can choose the wrong order."], "values": {"plasma_frequency_eV": 3.11, "rms_fermi_velocity_1e5_m_per_s": 3.31, "resistivity_times_mean_free_path_1e-16_ohm_m2": 19.2, "lowest_plasma_frequency_eV": 2.05, "highest_plasma_frequency_eV": 3.52, "resistivity_times_mean_free_path_along_best_axis_1e-16_ohm_m2": 14.9, "resistivity_times_mean_free_path_along_worst_axis_1e-16_ohm_m2": 45.0}, "structure": {"cell": {"a": 3.913, "c": 7.888}, "sites": [["Sc", "1a", 0, 0, 0], ["V", "1b", 0, 0, 0.5], ["Pd", "1c", 0.5, 0.5, 0], ["Pd", "1d", 0.5, 0.5, 0.5], ["Pd", "4i", 0, 0.5, 0.2585]], "relaxed_in": "r²SCAN", "starting_structure": "a calculated one from the Alexandria database"}, "ground_state": {"method": "r²SCAN", "program": "dft", "energy_above_hull_meV_per_atom": 0, "magnetic_order": "antiferromagnetic"}, "notes_on_the_results": {"notes": ["The plasma frequency is 3.52 eV in the ab plane and 2.05 along c, with a root mean square of 3.11. On their own k-mesh, these sums have 0.51 states per eV and atom at the Fermi level.", "The resistivity times λ is 14.9 × 10⁻¹⁶ Ω m² in the ab plane and 45.0 along c, with a harmonic mean of 19.2."]}, "run_times": {"this_property": ["r²SCAN single point with band energies, 11 runs (16 atoms, 392 k-points, spin-polarised): from 29 s (bands at 38 k-points) to 64 s (bands at 278 k-points) on 16 vCPUs (AMD EPYC), summing to 9.5 min.", "BoltzTraP2, band interpolation and Boltzmann transport, 4 runs (16 atoms, 22 bands): from 6 s (38 irreducible k-points) to 8 s (556 irreducible k-points) on 4 vCPUs (AMD EPYC), summing to 27 s.", "Together these used 2.6 vCPU-hours."]}}